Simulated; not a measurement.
{"series": "dissociative adsorption, as the face changes (reaction: NH₃(g) → NH₂* + H*; crystal: diamond; cover of the other sites: H)", "what_changes": "the face", "about": "These values are gathered from the members' own records, and the series may have further members that aren't given here. A pair of members is compared in the methods that have both. The methods disagree on it if two put it in opposite orders, each by more than any stated margin, and it's otherwise too close to tell if one is within that margin. Signs are counted likewise. A percentage is null where the mean size is within the margin. Agreement between methods doesn't show that they're right.", "quantities": [{"quantity": "the barrier from the lowest earlier minimum on the surface to the saddle, in eV", "methods_and_checks": [{"for": ["(001)-2×1, at the two atoms of one dimer (bare C and bare C)"], "about": "Plane-wave PAW DFT on slabs in the DFT code, with no zero-point terms. A learned potential proposed the structures, r²SCAN+rVV10 converged them, and any other method is a single point on those. This sort of step missed our check against measurements. Against 3 measured activation energies of hydrides' and HCl's sticking on Si(001) and Ge(001), with zero-point terms added and the lowest of our mechanisms for each, r²SCAN+rVV10 was off by 0.33 eV on average (98% of their mean size), and too low in each. On the same structures the error was 0.26 eV (77%) in HSE06-D3(BJ), 0.21 eV (62%) in rev-vdW-DF2, 0.19 eV (57%) in RPBE. An apparent activation energy of sticking is only a rough measure of the saddle's energy from the gas. RPBE has no dispersion term, so can put a state that dispersion binds, as it does a large adsorbed molecule, far too high. The methods' agreement is therefore also counted without it. A value “on a cluster” is a hybrid's on the slab, corrected to the named method on a cluster that is cut from it, and so isn't independent of that hybrid's."}, {"for": ["(110), at two bonded surface atoms (bare C and bare C)", "(111), at two neighbouring top atoms (bare C and bare C)"], "about": "Plane-wave PAW DFT on slabs in the DFT code, with no zero-point terms. A learned potential proposed the structures, r²SCAN+rVV10 converged them, and any other method is a single point on those. This sort of step missed our check against measurements. Against 3 measured activation energies of hydrides' and HCl's sticking on Si(001) and Ge(001), with zero-point terms added and the lowest of our mechanisms for each, r²SCAN+rVV10 was off by 0.33 eV on average (98% of their mean size), and too low in each. On the same structures the error was 0.26 eV (77%) in HSE06-D3(BJ), 0.21 eV (62%) in rev-vdW-DF2, 0.19 eV (57%) in RPBE. An apparent activation energy of sticking is only a rough measure of the saddle's energy from the gas. RPBE has no dispersion term, so can put a state that dispersion binds, as it does a large adsorbed molecule, far too high. The methods' agreement is therefore also counted without it."}], "members": [{"member": "(001)-2×1, at the two atoms of one dimer (bare C and bare C)", "r²SCAN+rVV10": 0.55, "CCSD(T) on a cluster": 0.79, "HSE06-D3(BJ)": 0.61, "rev-vdW-DF2": 0.53, "RPBE": 0.9, "ωB97M-V": 0.62}, {"member": "(110), at two bonded surface atoms (bare C and bare C)", "r²SCAN+rVV10": 1.2, "HSE06-D3(BJ)": 1.16, "rev-vdW-DF2": 1.1, "RPBE": 1.54, "ωB97M-V": 1.05}, {"member": "(111), at two neighbouring top atoms (bare C and bare C)", "note": "Its own record lists a doubt. The program warned of one of its states in RPBE.", "r²SCAN+rVV10": 0.55, "HSE06-D3(BJ)": 0.63, "rev-vdW-DF2": 0.43, "RPBE": 0.62, "ωB97M-V": 0.72}], "agreement": {"margin": 0.03, "all methods but CCSD(T) on a cluster and RPBE": {"on_each_member's_sign": {"agree": 3, "disagree": 0}, "on_each_pair's_order": {"agree": 2, "disagree": 1}}, "all methods": {"on_each_member's_sign": {"agree": 3, "disagree": 0}, "on_each_pair's_order": {"agree": 2, "disagree": 1}}, "HSE06-D3(BJ) against r²SCAN+rVV10": {"on_each_member's_sign": {"agree": 3, "disagree": 0}, "on_each_pair's_order": {"agree": 2, "disagree": 0, "too_close_to_tell": 1}, "mean_difference": 0.0333, "mean_absolute_difference_as_percent_of_the_mean_size": 7.8, "mean_absolute_difference_in_changes_between_members_as_percent_of_their_mean_size": 18.5}, "rev-vdW-DF2 against r²SCAN+rVV10": {"on_each_member's_sign": {"agree": 3, "disagree": 0}, "on_each_pair's_order": {"agree": 2, "disagree": 0, "too_close_to_tell": 1}, "mean_difference": -0.08, "mean_absolute_difference_as_percent_of_the_mean_size": 10.4, "mean_absolute_difference_in_changes_between_members_as_percent_of_their_mean_size": 15.4}, "ωB97M-V against r²SCAN+rVV10": {"on_each_member's_sign": {"agree": 3, "disagree": 0}, "on_each_pair's_order": {"agree": 2, "disagree": 0, "too_close_to_tell": 1}, "mean_difference": 0.03, "mean_absolute_difference_as_percent_of_the_mean_size": 17.0, "mean_absolute_difference_in_changes_between_members_as_percent_of_their_mean_size": 49.2}, "RPBE against r²SCAN+rVV10": {"on_each_member's_sign": {"agree": 3, "disagree": 0}, "on_each_pair's_order": {"agree": 2, "disagree": 0, "too_close_to_tell": 1}, "mean_difference": 0.253, "mean_absolute_difference_as_percent_of_the_mean_size": 33.0, "mean_absolute_difference_in_changes_between_members_as_percent_of_their_mean_size": 43.1}}}, {"quantity": "the largest rise on the whole way from the reactants to the products, any desorption included, in eV", "methods_and_checks": [{"for": ["(001)-2×1, at the two atoms of one dimer (bare C and bare C)"], "about": "Plane-wave PAW DFT on slabs in the DFT code, with no zero-point terms. A learned potential proposed the structures, r²SCAN+rVV10 converged them, and any other method is a single point on those. This sort of step missed our check against measurements. Against 3 measured activation energies of hydrides' and HCl's sticking on Si(001) and Ge(001), with zero-point terms added and the lowest of our mechanisms for each, r²SCAN+rVV10 was off by 0.33 eV on average (98% of their mean size), and too low in each. On the same structures the error was 0.26 eV (77%) in HSE06-D3(BJ), 0.21 eV (62%) in rev-vdW-DF2, 0.19 eV (57%) in RPBE. An apparent activation energy of sticking is only a rough measure of the saddle's energy from the gas. RPBE has no dispersion term, so can put a state that dispersion binds, as it does a large adsorbed molecule, far too high. The methods' agreement is therefore also counted without it. A value “on a cluster” is a hybrid's on the slab, corrected to the named method on a cluster that is cut from it, and so isn't independent of that hybrid's."}, {"for": ["(110), at two bonded surface atoms (bare C and bare C)", "(111), at two neighbouring top atoms (bare C and bare C)"], "about": "Plane-wave PAW DFT on slabs in the DFT code, with no zero-point terms. A learned potential proposed the structures, r²SCAN+rVV10 converged them, and any other method is a single point on those. This sort of step missed our check against measurements. Against 3 measured activation energies of hydrides' and HCl's sticking on Si(001) and Ge(001), with zero-point terms added and the lowest of our mechanisms for each, r²SCAN+rVV10 was off by 0.33 eV on average (98% of their mean size), and too low in each. On the same structures the error was 0.26 eV (77%) in HSE06-D3(BJ), 0.21 eV (62%) in rev-vdW-DF2, 0.19 eV (57%) in RPBE. An apparent activation energy of sticking is only a rough measure of the saddle's energy from the gas. RPBE has no dispersion term, so can put a state that dispersion binds, as it does a large adsorbed molecule, far too high. The methods' agreement is therefore also counted without it."}], "members": [{"member": "(001)-2×1, at the two atoms of one dimer (bare C and bare C)", "r²SCAN+rVV10": 0.55, "CCSD(T) on a cluster": 0.79, "HSE06-D3(BJ)": 0.61, "rev-vdW-DF2": 0.53, "RPBE": 0.9, "ωB97M-V": 0.62}, {"member": "(110), at two bonded surface atoms (bare C and bare C)", "r²SCAN+rVV10": 1.2, "HSE06-D3(BJ)": 1.16, "rev-vdW-DF2": 1.1, "RPBE": 1.54, "ωB97M-V": 1.05}, {"member": "(111), at two neighbouring top atoms (bare C and bare C)", "note": "Its own record lists a doubt. The program warned of one of its states in RPBE.", "r²SCAN+rVV10": 0.55, "HSE06-D3(BJ)": 0.63, "rev-vdW-DF2": 0.43, "RPBE": 0.62, "ωB97M-V": 0.72}], "agreement": {"margin": 0.03, "all methods but CCSD(T) on a cluster and RPBE": {"on_each_member's_sign": {"agree": 3, "disagree": 0}, "on_each_pair's_order": {"agree": 2, "disagree": 1}}, "all methods": {"on_each_member's_sign": {"agree": 3, "disagree": 0}, "on_each_pair's_order": {"agree": 2, "disagree": 1}}, "HSE06-D3(BJ) against r²SCAN+rVV10": {"on_each_member's_sign": {"agree": 3, "disagree": 0}, "on_each_pair's_order": {"agree": 2, "disagree": 0, "too_close_to_tell": 1}, "mean_difference": 0.0333, "mean_absolute_difference_as_percent_of_the_mean_size": 7.8, "mean_absolute_difference_in_changes_between_members_as_percent_of_their_mean_size": 18.5}, "rev-vdW-DF2 against r²SCAN+rVV10": {"on_each_member's_sign": {"agree": 3, "disagree": 0}, "on_each_pair's_order": {"agree": 2, "disagree": 0, "too_close_to_tell": 1}, "mean_difference": -0.08, "mean_absolute_difference_as_percent_of_the_mean_size": 10.4, "mean_absolute_difference_in_changes_between_members_as_percent_of_their_mean_size": 15.4}, "ωB97M-V against r²SCAN+rVV10": {"on_each_member's_sign": {"agree": 3, "disagree": 0}, "on_each_pair's_order": {"agree": 2, "disagree": 0, "too_close_to_tell": 1}, "mean_difference": 0.03, "mean_absolute_difference_as_percent_of_the_mean_size": 17.0, "mean_absolute_difference_in_changes_between_members_as_percent_of_their_mean_size": 49.2}, "RPBE against r²SCAN+rVV10": {"on_each_member's_sign": {"agree": 3, "disagree": 0}, "on_each_pair's_order": {"agree": 2, "disagree": 0, "too_close_to_tell": 1}, "mean_difference": 0.253, "mean_absolute_difference_as_percent_of_the_mean_size": 33.0, "mean_absolute_difference_in_changes_between_members_as_percent_of_their_mean_size": 43.1}}}, {"quantity": "the saddle's energy from the gas, in eV", "methods_and_checks": [{"for": ["(001)-2×1, at the two atoms of one dimer (bare C and bare C)"], "about": "Plane-wave PAW DFT on slabs in the DFT code, with no zero-point terms. A learned potential proposed the structures, r²SCAN+rVV10 converged them, and any other method is a single point on those. This sort of step missed our check against measurements. Against 3 measured activation energies of hydrides' and HCl's sticking on Si(001) and Ge(001), with zero-point terms added and the lowest of our mechanisms for each, r²SCAN+rVV10 was off by 0.33 eV on average (98% of their mean size), and too low in each. On the same structures the error was 0.26 eV (77%) in HSE06-D3(BJ), 0.21 eV (62%) in rev-vdW-DF2, 0.19 eV (57%) in RPBE. An apparent activation energy of sticking is only a rough measure of the saddle's energy from the gas. RPBE has no dispersion term, so can put a state that dispersion binds, as it does a large adsorbed molecule, far too high. The methods' agreement is therefore also counted without it. A value “on a cluster” is a hybrid's on the slab, corrected to the named method on a cluster that is cut from it, and so isn't independent of that hybrid's."}, {"for": ["(110), at two bonded surface atoms (bare C and bare C)", "(111), at two neighbouring top atoms (bare C and bare C)"], "about": "Plane-wave PAW DFT on slabs in the DFT code, with no zero-point terms. A learned potential proposed the structures, r²SCAN+rVV10 converged them, and any other method is a single point on those. This sort of step missed our check against measurements. Against 3 measured activation energies of hydrides' and HCl's sticking on Si(001) and Ge(001), with zero-point terms added and the lowest of our mechanisms for each, r²SCAN+rVV10 was off by 0.33 eV on average (98% of their mean size), and too low in each. On the same structures the error was 0.26 eV (77%) in HSE06-D3(BJ), 0.21 eV (62%) in rev-vdW-DF2, 0.19 eV (57%) in RPBE. An apparent activation energy of sticking is only a rough measure of the saddle's energy from the gas. RPBE has no dispersion term, so can put a state that dispersion binds, as it does a large adsorbed molecule, far too high. The methods' agreement is therefore also counted without it."}], "members": [{"member": "(001)-2×1, at the two atoms of one dimer (bare C and bare C)", "r²SCAN+rVV10": 0.32, "CCSD(T) on a cluster": 0.56, "HSE06-D3(BJ)": 0.38, "rev-vdW-DF2": 0.31, "RPBE": 0.89, "ωB97M-V": 0.39}, {"member": "(110), at two bonded surface atoms (bare C and bare C)", "r²SCAN+rVV10": 0.95, "HSE06-D3(BJ)": 0.92, "rev-vdW-DF2": 0.86, "RPBE": 1.55, "ωB97M-V": 0.8}, {"member": "(111), at two neighbouring top atoms (bare C and bare C)", "note": "Its own record lists a doubt.", "r²SCAN+rVV10": 0.3, "HSE06-D3(BJ)": 0.4, "rev-vdW-DF2": 0.19, "RPBE": 0.62, "ωB97M-V": 0.48}], "agreement": {"margin": 0.03, "all methods but CCSD(T) on a cluster and RPBE": {"on_each_member's_sign": {"agree": 3, "disagree": 0}, "on_each_pair's_order": {"agree": 2, "disagree": 1}}, "all methods": {"on_each_member's_sign": {"agree": 3, "disagree": 0}, "on_each_pair's_order": {"agree": 2, "disagree": 1}}, "HSE06-D3(BJ) against r²SCAN+rVV10": {"on_each_member's_sign": {"agree": 3, "disagree": 0}, "on_each_pair's_order": {"agree": 2, "disagree": 0, "too_close_to_tell": 1}, "mean_difference": 0.0433, "mean_absolute_difference_as_percent_of_the_mean_size": 12.1, "mean_absolute_difference_in_changes_between_members_as_percent_of_their_mean_size": 20.0}, "rev-vdW-DF2 against r²SCAN+rVV10": {"on_each_member's_sign": {"agree": 3, "disagree": 0}, "on_each_pair's_order": {"agree": 2, "disagree": 0, "too_close_to_tell": 1}, "mean_difference": -0.07, "mean_absolute_difference_as_percent_of_the_mean_size": 13.4, "mean_absolute_difference_in_changes_between_members_as_percent_of_their_mean_size": 15.4}, "ωB97M-V against r²SCAN+rVV10": {"on_each_member's_sign": {"agree": 3, "disagree": 0}, "on_each_pair's_order": {"agree": 2, "disagree": 0, "too_close_to_tell": 1}, "mean_difference": 0.0333, "mean_absolute_difference_as_percent_of_the_mean_size": 25.5, "mean_absolute_difference_in_changes_between_members_as_percent_of_their_mean_size": 50.8}, "RPBE against r²SCAN+rVV10": {"on_each_member's_sign": {"agree": 3, "disagree": 0}, "on_each_pair's_order": {"agree": 2, "disagree": 0, "too_close_to_tell": 1}, "mean_difference": 0.497, "mean_absolute_difference_as_percent_of_the_mean_size": 94.9, "mean_absolute_difference_in_changes_between_members_as_percent_of_their_mean_size": 43.1}}}, {"quantity": "the adsorption energy, in eV", "methods_and_checks": [{"for": ["(001)-2×1, at the two atoms of one dimer (bare C and bare C)"], "about": "Plane-wave PAW DFT on slabs in the DFT code, with no zero-point terms. A learned potential proposed the structures, r²SCAN+rVV10 converged them, and any other method is a single point on those. This sort of step missed our check against measurements. Against 3 measured activation energies of hydrides' and HCl's sticking on Si(001) and Ge(001), with zero-point terms added and the lowest of our mechanisms for each, r²SCAN+rVV10 was off by 0.33 eV on average (98% of their mean size), and too low in each. On the same structures the error was 0.26 eV (77%) in HSE06-D3(BJ), 0.21 eV (62%) in rev-vdW-DF2, 0.19 eV (57%) in RPBE. An apparent activation energy of sticking is only a rough measure of the saddle's energy from the gas. RPBE has no dispersion term, so can put a state that dispersion binds, as it does a large adsorbed molecule, far too high. The methods' agreement is therefore also counted without it. A value “on a cluster” is a hybrid's on the slab, corrected to the named method on a cluster that is cut from it, and so isn't independent of that hybrid's."}, {"for": ["(110), at two bonded surface atoms (bare C and bare C)", "(111), at two neighbouring top atoms (bare C and bare C)"], "about": "Plane-wave PAW DFT on slabs in the DFT code, with no zero-point terms. A learned potential proposed the structures, r²SCAN+rVV10 converged them, and any other method is a single point on those. This sort of step missed our check against measurements. Against 3 measured activation energies of hydrides' and HCl's sticking on Si(001) and Ge(001), with zero-point terms added and the lowest of our mechanisms for each, r²SCAN+rVV10 was off by 0.33 eV on average (98% of their mean size), and too low in each. On the same structures the error was 0.26 eV (77%) in HSE06-D3(BJ), 0.21 eV (62%) in rev-vdW-DF2, 0.19 eV (57%) in RPBE. An apparent activation energy of sticking is only a rough measure of the saddle's energy from the gas. RPBE has no dispersion term, so can put a state that dispersion binds, as it does a large adsorbed molecule, far too high. The methods' agreement is therefore also counted without it."}], "members": [{"member": "(001)-2×1, at the two atoms of one dimer (bare C and bare C)", "r²SCAN+rVV10": -0.23, "CCSD(T) on a cluster": -0.22, "HSE06-D3(BJ)": -0.23, "rev-vdW-DF2": -0.21, "RPBE": 0.0, "ωB97M-V": -0.23}, {"member": "(110), at two bonded surface atoms (bare C and bare C)", "r²SCAN+rVV10": -0.25, "HSE06-D3(BJ)": -0.24, "rev-vdW-DF2": -0.23, "RPBE": 0.01, "ωB97M-V": -0.25}, {"member": "(111), at two neighbouring top atoms (bare C and bare C)", "note": "Its own record lists a doubt. The program warned of one of its states in RPBE.", "r²SCAN+rVV10": -0.25, "HSE06-D3(BJ)": -0.23, "rev-vdW-DF2": -0.24, "RPBE": 0.01, "ωB97M-V": -0.24}], "agreement": {"margin": 0.03, "all methods but CCSD(T) on a cluster and RPBE": {"on_each_member's_sign": {"agree": 3, "disagree": 0}, "on_each_pair's_order": {"agree": 0, "disagree": 0, "too_close_to_tell": 3}}, "all methods": {"on_each_member's_sign": {"agree": 0, "disagree": 0, "too_close_to_tell": 3}, "on_each_pair's_order": {"agree": 0, "disagree": 0, "too_close_to_tell": 3}}, "HSE06-D3(BJ) against r²SCAN+rVV10": {"on_each_member's_sign": {"agree": 3, "disagree": 0}, "on_each_pair's_order": {"agree": 0, "disagree": 0, "too_close_to_tell": 3}, "mean_difference": 0.01, "mean_absolute_difference_as_percent_of_the_mean_size": 4.1, "mean_absolute_difference_in_changes_between_members_as_percent_of_their_mean_size": null}, "rev-vdW-DF2 against r²SCAN+rVV10": {"on_each_member's_sign": {"agree": 3, "disagree": 0}, "on_each_pair's_order": {"agree": 0, "disagree": 0, "too_close_to_tell": 3}, "mean_difference": 0.0167, "mean_absolute_difference_as_percent_of_the_mean_size": 6.8, "mean_absolute_difference_in_changes_between_members_as_percent_of_their_mean_size": null}, "ωB97M-V against r²SCAN+rVV10": {"on_each_member's_sign": {"agree": 3, "disagree": 0}, "on_each_pair's_order": {"agree": 0, "disagree": 0, "too_close_to_tell": 3}, "mean_difference": 0.00333, "mean_absolute_difference_as_percent_of_the_mean_size": 1.4, "mean_absolute_difference_in_changes_between_members_as_percent_of_their_mean_size": null}, "RPBE against r²SCAN+rVV10": {"on_each_member's_sign": {"agree": 0, "disagree": 0, "too_close_to_tell": 3}, "on_each_pair's_order": {"agree": 0, "disagree": 0, "too_close_to_tell": 3}, "mean_difference": 0.25, "mean_absolute_difference_as_percent_of_the_mean_size": 102.7, "mean_absolute_difference_in_changes_between_members_as_percent_of_their_mean_size": null}}}, {"quantity": "the reaction energy, in eV", "methods_and_checks": [{"for": ["(001)-2×1, at the two atoms of one dimer (bare C and bare C)"], "about": "Plane-wave PAW DFT on slabs in the DFT code, with no zero-point terms. A learned potential proposed the structures, r²SCAN+rVV10 converged them, and any other method is a single point on those. This sort of step missed our check against measurements. Against 3 measured activation energies of hydrides' and HCl's sticking on Si(001) and Ge(001), with zero-point terms added and the lowest of our mechanisms for each, r²SCAN+rVV10 was off by 0.33 eV on average (98% of their mean size), and too low in each. On the same structures the error was 0.26 eV (77%) in HSE06-D3(BJ), 0.21 eV (62%) in rev-vdW-DF2, 0.19 eV (57%) in RPBE. An apparent activation energy of sticking is only a rough measure of the saddle's energy from the gas. RPBE has no dispersion term, so can put a state that dispersion binds, as it does a large adsorbed molecule, far too high. The methods' agreement is therefore also counted without it. A value “on a cluster” is a hybrid's on the slab, corrected to the named method on a cluster that is cut from it, and so isn't independent of that hybrid's."}, {"for": ["(110), at two bonded surface atoms (bare C and bare C)", "(111), at two neighbouring top atoms (bare C and bare C)"], "about": "Plane-wave PAW DFT on slabs in the DFT code, with no zero-point terms. A learned potential proposed the structures, r²SCAN+rVV10 converged them, and any other method is a single point on those. This sort of step missed our check against measurements. Against 3 measured activation energies of hydrides' and HCl's sticking on Si(001) and Ge(001), with zero-point terms added and the lowest of our mechanisms for each, r²SCAN+rVV10 was off by 0.33 eV on average (98% of their mean size), and too low in each. On the same structures the error was 0.26 eV (77%) in HSE06-D3(BJ), 0.21 eV (62%) in rev-vdW-DF2, 0.19 eV (57%) in RPBE. An apparent activation energy of sticking is only a rough measure of the saddle's energy from the gas. RPBE has no dispersion term, so can put a state that dispersion binds, as it does a large adsorbed molecule, far too high. The methods' agreement is therefore also counted without it."}], "members": [{"member": "(001)-2×1, at the two atoms of one dimer (bare C and bare C)", "r²SCAN+rVV10": -3.0, "HSE06-D3(BJ)": -3.09, "rev-vdW-DF2": -2.81, "RPBE": -2.17, "ωB97M-V": -3.12}, {"member": "(110), at two bonded surface atoms (bare C and bare C)", "r²SCAN+rVV10": -2.11, "HSE06-D3(BJ)": -2.29, "rev-vdW-DF2": -2.02, "RPBE": -1.31, "ωB97M-V": -2.47}, {"member": "(111), at two neighbouring top atoms (bare C and bare C)", "note": "Its own record lists a doubt.", "r²SCAN+rVV10": -3.17, "HSE06-D3(BJ)": -3.36, "rev-vdW-DF2": -3.35, "RPBE": -2.51, "ωB97M-V": -3.72}], "agreement": {"margin": 0.03, "all methods but RPBE": {"on_each_member's_sign": {"agree": 3, "disagree": 0}, "on_each_pair's_order": {"agree": 3, "disagree": 0}}, "all methods": {"on_each_member's_sign": {"agree": 3, "disagree": 0}, "on_each_pair's_order": {"agree": 3, "disagree": 0}}, "HSE06-D3(BJ) against r²SCAN+rVV10": {"on_each_member's_sign": {"agree": 3, "disagree": 0}, "on_each_pair's_order": {"agree": 3, "disagree": 0}, "mean_difference": -0.153, "mean_absolute_difference_as_percent_of_the_mean_size": 5.6, "mean_absolute_difference_in_changes_between_members_as_percent_of_their_mean_size": 9.4}, "rev-vdW-DF2 against r²SCAN+rVV10": {"on_each_member's_sign": {"agree": 3, "disagree": 0}, "on_each_pair's_order": {"agree": 3, "disagree": 0}, "mean_difference": 0.0333, "mean_absolute_difference_as_percent_of_the_mean_size": 5.6, "mean_absolute_difference_in_changes_between_members_as_percent_of_their_mean_size": 34.9}, "ωB97M-V against r²SCAN+rVV10": {"on_each_member's_sign": {"agree": 3, "disagree": 0}, "on_each_pair's_order": {"agree": 3, "disagree": 0}, "mean_difference": -0.343, "mean_absolute_difference_as_percent_of_the_mean_size": 12.4, "mean_absolute_difference_in_changes_between_members_as_percent_of_their_mean_size": 40.6}, "RPBE against r²SCAN+rVV10": {"on_each_member's_sign": {"agree": 3, "disagree": 0}, "on_each_pair's_order": {"agree": 3, "disagree": 0}, "mean_difference": 0.763, "mean_absolute_difference_as_percent_of_the_mean_size": 27.7, "mean_absolute_difference_in_changes_between_members_as_percent_of_their_mean_size": 16.0}}}]}